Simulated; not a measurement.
{"formula": "RbK2CrF6", "space_group": "P2_1/c", "property": "refractive index and optical absorption", "method": {"name": "r²SCAN+U by independent particles, moved to HSE06's gap, without excitons, local fields, phonons or spin–orbit coupling", "program": "dft", "known_error": "We have no test on magnets, and in our tests on 54 other crystals with direct gaps over 1.2 eV, it missed the refractive index measured below the gap by 3% on average."}, "notes": ["In a magnet one shift for all transitions is crude, and those within an ion's own shell, which colour many such crystals, are missing.", "The onsets share the error of HSE06's gap. In our tests on 44 magnetic insulators of 3d metals, HSE06 missed the measured gap, mostly an edge of absorption, by 0.7 eV on average, and was usually too wide.", "Coordinates of k are in the reciprocal axes of the conventional cell.", "The remaining notes are on the crystal's structure and ground state.", "In our tests on five chlorides and bromides, the gap in r²SCAN with a U was up to 1.5 eV too narrow. We have tested no fluoride, whose gap may be several eV too narrow.", "r²SCAN+U can choose the wrong magnetic order, or give one to a crystal that really has none."], "caution": "The crystal's structure or ground state is in some doubt; see the notes after the results.", "values": {"refractive_index_at_long_wavelengths": 1.43, "electronic_permittivity": 2.06, "refractive_index_at_589_nm": 1.44, "birefringence_at_long_wavelengths": 0.003, "birefringence_at_589_nm": 0.004, "abbe_number": 85, "onset_of_direct_absorption_at_1_per_μm_eV": 8.45, "onset_above_band_gap_eV": 2.43, "onset_of_direct_absorption_at_10_per_μm_eV": 8.73, "direct_absorption_at_589_nm_per_μm": 0, "efficiency_of_an_ideal_solar_cell_0.5_μm_thick_by_direct_absorption_percent": 0.0}, "structure": {"cell": {"a": 6.102, "b": 6.455, "c": 10.556, "beta": 124.59}, "sites": [["Rb", "2a", 0, 0, 0], ["K", "4e", 0.2257, 0.0537, 0.7436], ["Cr", "2d", 0.5, 0, 0.5], ["F", "4e", 0.2022, 0.1616, 0.4585], ["F", "4e", 0.2748, 0.7425, 0.9226], ["F", "4e", 0.4091, 0.0633, 0.2978]], "relaxed_in": "r²SCAN+U (U = 1 eV on Cr)", "starting_structure": "a calculated one from the Alexandria database"}, "ground_state": {"method": "r²SCAN+U", "program": "dft", "energy_above_hull_meV_per_atom": 26, "magnetic_order": "ferromagnetic", "kind_of_order_is_decided_in_this_method": false}, "notes_on_the_results": {"notes": ["Every transition is moved up by 1.76 eV, which makes the least direct gap 6.03 eV, as in HSE06. That is also its band gap, to within 0.02 eV.", "The transition across r²SCAN+U's least direct gap, at the zone-boundary point k = (0.5, 0.5, −0.5), is forbidden or nearly so: its Kane energy 2|p|²/m is under 0.01 eV. The first transition at that point whose mean Kane energy is 1 eV or more lies 2.72 eV higher.", "Direct absorption that is under 1 per μm, but can still matter in a thick piece, begins at the least direct gap of 6.03 eV.", "The polarisations' onsets lie close together: their spread, from where one reaches 1 per μm to where all do, is 0.06 eV.", "Up to 13 eV, the mean ε₂, smoothed by 0.1 eV, has peaks of 1.8 at 8.9 eV, 3.3 at 10.0 eV and 2.1 at 11.3 eV.", "The remaining notes are on the crystal's structure and ground state.", "The magnetic order is undecided, since the lowest states are too close to rank with confidence."]}, "run_times": {"this_property": ["HSE06 single point with band energies (20 atoms, 18 k-points, bands at 7 k-points, spin-polarised): 61 s on 16 vCPUs (Intel Xeon).", "r²SCAN+U single point with independent-particle optics (20 atoms, 120 k-points, 60-point k-mesh for the optics, 165 bands, k·p interpolation between the k-points, spin-polarised): 69 s on 16 vCPUs (Intel Xeon).", "r²SCAN+U single point with independent-particle optics (20 atoms, 120 k-points, 1 k-point for the optics, 48 empty bands, spin-polarised): 51 s on 16 vCPUs (Intel Xeon).", "Together these used 48 vCPU-minutes."]}}